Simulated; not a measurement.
{"formula": "Cr2Rh6Pt", "space_group": "C2/m", "property": "orbital make-up of the electronic states", "method": {"name": "r²SCAN, with Löwdin's projections of the states", "program": "our DFT code", "known_error": "In our tests on 61 crystals, our DFT code and VASP agreed within 0.05 eV on a centre and 1 point on a share nine times in ten, but another choice of orbitals often changes a share by 10 to 60% of itself, and typically moves a centre by 0.1 eV, or by 0.3 for an early metal's d and 0.7 for a metal's p."}, "notes": ["Our DFT code projects the states on free atoms' orbitals, made orthogonal by Löwdin's method, and our own script averages over energy, so counts and shares are approximate.", "A shell's centre is the mean energy of the middle 80% of its filled states, over all its element's atoms, and its marks are the means around their 10% and 90% points. Its count includes its share of the bonds, so a formally empty shell has one too.", "Energies are from the Fermi level, and states are counted down to −12 eV, or −17 for Cr 3d. A shell may have gaps between its marks, so its centre is a mean and needn't be a level. Weight in a distant band can pull a mark far out, and the centre too.", "Densities of states are of both spins, and are converged to about 5%, except beside narrow peaks and in dips. Those at the Fermi level are averaged over about 0.1 eV, so beside a steep edge they take in its tail.", "The rest of the states lies in shells that aren't named, such as most elements' outer s, or in no orbital, as between the atoms. Most metals' empty p shells aren't projected on, so their neighbours' counts and shares take in part of that weight.", "These states are calculated without spin–orbit coupling, which would split Pt 5d.", "The remaining notes are on the crystal's structure and ground state.", "r²SCAN puts the magnetic metals Cr, Fe and Co too low in energy beside many of their compounds, so one that has been made can seem unstable, most of all where that element is among its competing phases.", "r²SCAN can give a metal moments that are too large, or that the real one lacks, and can choose the wrong order."], "structure": {"cell": {"a": 8.507, "b": 3.814, "c": 8.068, "beta": 108.6}, "sites": [["Cr", "4i", 0.3328, 0, 0.7771], ["Rh", "4i", 0.0022, 0, 0.6662], ["Rh", "4i", 0.3324, 0, 0.4477], ["Rh", "4i", 0.3357, 0, 0.1136], ["Pt", "2a", 0, 0, 0]], "relaxed_in": "r²SCAN", "starting_structure": "a calculated one from the Alexandria database"}, "values": {"filled_shells": {"Cr 3d": {"electrons_per_atom": 4.9, "centre_eV": -2.09, "lower_mark_eV": -4.9, "upper_mark_eV": -0.4}, "Rh 4d": {"electrons_per_atom": 8.2, "centre_eV": -2.97, "lower_mark_eV": -5.3, "upper_mark_eV": -0.7}, "Pt 5d": {"electrons_per_atom": 8.8, "centre_eV": -4.06, "lower_mark_eV": -5.8, "upper_mark_eV": -1.2}}, "states_at_the_fermi_level_per_eV_per_atom": 1.05, "mean_states_per_eV_per_atom_in_ranges_from_the_fermi_level": {"−1.5 to 0 eV": 1.31, "−0.3 to 0 eV": 1.09, "0 to 0.3 eV": 1.05, "0 to 1.5 eV": 0.84}, "shares_at_the_fermi_level_percent": {"Rh 4d": 65, "Cr 3d": 20, "Pt 5d": 9, "the rest": 7}, "states_at_the_fermi_level_per_eV_per_atom_of_its_element": {"Cr 3d": 0.94, "Rh 4d": 1.02, "Pt 5d": 0.84}}, "ground_state": {"method": "r²SCAN", "program": "our DFT code", "energy_above_hull_meV_per_atom": 46, "magnetic_order": "antiferromagnetic"}, "notes_on_the_results": {"notes": ["Within 1.5 eV of the Fermi level the density of states, per eV and atom and averaged over about 0.1 eV, is highest (1.59) at −1.10 eV. Within 1.5 eV of the Fermi level it is lowest (0.34) at +1.30 eV."]}, "run_times": {"this_property": ["Our DFT code, r²SCAN single point with density of states (18 atoms, 225 k-points, 1,224-point k-mesh for the density of states, spin-polarised): 3.1 min on 16 vCPUs (AMD EPYC)."]}}